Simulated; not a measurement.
{"formula": "Sc3InN0.25C0.75", "space_group": "Pm-3m", "property": "random alloy", "of": {"alloy": "Sc3InN1-xCx", "x": 0.75}, "method": {"name": "r²SCAN on a special quasirandom cell of 80 atoms, at 0 K and without the entropy of mixing", "program": "The DFT code, and icet 4.0 for the arrangement", "known_error": "We have no test on such alloys, and in our tests on eight alloys of two metals, the mixing energy missed the measured or fitted one by 17 meV per atom on average, and by 48 in Cu–Au."}, "notes": ["In our tests two codes' mixing energies differed by up to 1.3 meV per atom, which here would be 0.03 eV in the interaction parameter.", "Neither end member was found to have moments, and the cell was calculated without spin.", "The cell holds only 4 N atoms, so it is a rough stand-in for a random alloy.", "The distances are means over each shared site's 6 nearest atoms.", "Our list of phases has no other structure of this formula, so none was compared."], "structure": {"cell": {"a": 4.52}, "sites": [["Sc", "3c", 0, 0.5, 0.5], ["In", "1a", 0, 0, 0], [{"N": 0.25, "C": 0.75}, "1b", 0.5, 0.5, 0.5]], "relaxed_in": "r²SCAN", "starting_structure": "one between the relaxed Sc3InN and Sc3InC, both begun in the structure of Sc3InN, which is a measured one from the Crystallography Open Database"}, "values": {"mixing_energy_meV_per_atom": -6.4, "interaction_parameter_eV_per_shared_site": -0.171, "formation_energy_eV_per_atom": -0.933, "density_g_per_cm3": 4.71, "volume_Å3_per_atom": 18.47, "volume_above_vegards_law_percent": 0.0, "mean_nearest_neighbour_distances_Å": {"Sc–N": 2.25, "Sc–C": 2.26}}, "ground_state": {"method": "r²SCAN", "program": "dft", "energy_above_hull_meV_per_atom": 0}, "notes_on_the_results": {"notes": ["Among measured and predicted phases the hull is of Sc3InC (Pm-3m) and Sc6In2CN (Fm-3m), and lies 4 meV per atom below the end members in this structure, from which the mixing energy is taken. The alloy lies below that hull.", "The mixing energy takes the end members on the cell's own k-points, and would be −6.3 meV per atom with them on their usual meshes. In our tests on small cells of metals, the k-points left errors of up to 4 meV per atom in the mixing energy.", "The structure is the supercell's average, in Sc3InN's symmetry, and the atoms lie up to 0.03 Å from its sites. A learned potential took the relaxation's first steps, and DFT finished it.", "The formation energy is relative to hcp Sc (ferromagnetic in r²SCAN, unlike the real metal; the moments lower it by about 40 meV per atom), tetragonal In, graphite and N₂ molecules."]}, "run_times": {"this_property": ["r²SCAN single point, 12 runs (5 atoms): from 3 s (500 k-points, light settings) to 17 s (500 k-points, spin-polarised, light settings) on 4 vCPUs, summing to 84 s.", "r²SCAN single point (80 atoms, 4×4×4 k-mesh): 6.2 min on 16 vCPUs (AMD EPYC).", "r²SCAN relaxation, 2 runs (5 atoms, 500 k-points, 4 steps): 9 to 20 s each on 4 vCPUs (Intel Xeon).", "r²SCAN relaxation (80 atoms, 3×3×3 k-mesh, 4 steps): 15 min on 16 vCPUs (AMD EPYC).", "r²SCAN single point with band energies, 5 runs (5 atoms, 500 k-points): from 2 s (bands at 9 k-points) to 17 s (bands at 118 k-points) on 4 vCPUs, summing to 33 s.", "The learned potential PET-MAD, first guess at the structure, which DFT may not use (5 atoms): 8 s on 4 vCPUs (AMD EPYC).", "The learned potential PET-MAD, relaxations of the shaken end members, with the choice of their supercell (80 atoms): 35 s on 4 vCPUs (Intel Xeon).", "icet and the learned potential PET-MAD, search for a special quasirandom structure, and its relaxation to start DFT from (80 atoms): 20 s on 4 vCPUs (Intel Xeon).", "Together these used 6.0 vCPU-hours.", "Its runs, timed or not, include those on its pure end members."]}}